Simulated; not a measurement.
{"formula": "Ta2FeB2", "space_group": "Cmmm", "property": "optical response and colour of a metal", "method": {"name": "r²SCAN", "program": "dft", "known_error": "In our tests on 21 metals, its reflectance near 633 nm missed the measured one by 4 percentage points in the median, but by 19 to 28 in copper, TiN and AuAl₂, and in an earlier test by 38 in VN."}, "notes": ["The spectrum is that of independent particles, without local fields or spin–orbit coupling. The free electrons' damping isn't calculated, but taken as 0.1 eV. The transitions between bands are smeared by 0.1 eV, and their lifetimes, which would smooth peaks and dips, are left out.", "A reflectance is a flat surface's at normal incidence, and the colour is that of its mirror reflection in daylight. They and ε are means over polarisations. The film is free-standing and has that mean ε, and the sunlight is AM1.5G. The sphere is far smaller than the wavelength, and a value for a range is a mean over photon energy.", "These are the figures of the magnetic order that is given, and can change much with that order. The plasma energy and colour can be far off if the moments are false. Its magnetic order, with its orbitals, has less symmetry than the structure, and so adds to any difference between polarisations. Domains, or warmth, would average that part out.", "The lowest plasmon is taken as the first energy at which ε₁ rises through zero with an ε₂ under 2, or under 5 if that zero is sharp. The strongest peak of energy loss can lie far higher. Over 8 eV ε₁ often grazes zero, so the plasmon can be many eV wide, and another zero could have counted. Its energy hasn't been tested against measurement.", "The remaining notes are on the crystal's structure and ground state.", "r²SCAN puts the magnetic metals Cr, Fe and Co too low in energy beside many of their compounds, so one that has been made can seem unstable, most of all where that element is among its competing phases.", "r²SCAN can give a metal moments that are too large, or that the real one lacks, and can choose the wrong order."], "caution": "The crystal's structure or ground state is in some doubt; see the notes after the results.", "values": {"unscreened_plasma_energy_of_free_electrons_eV": 2.44, "least_unscreened_plasma_energy_over_polarisations_eV": 2.18, "polarisation_of_plasmon_and_onset": "along c", "lowest_plasmon_eV": 22.63, "interband_onset_eV": null, "reflectance_percent": {"450 nm": 48, "550 nm": 51, "633 nm": 53, "650 nm": 53}, "permittivity_at_633_nm": {"ε1": 3.4, "ε2": 22}, "interband_ε2": {"0.5 eV": 63, "0.75 eV": 52, "1 eV": 42, "1.25 eV": 38, "1.5 eV": 28, "2 eV": 22, "3 eV": 16, "5 eV": 12}, "colour_CIELAB": {"L*": 77, "a*": 1, "b*": 3, "C*": 3}, "sunlight_absorbed_by_an_opaque_piece_percent": 44, "daylight_through_a_10_nm_film_percent": 22, "width_of_hyperbolic_range_eV": 0.0, "absorption_of_a_small_sphere_in_water_um2_per_um3": {"400 to 700 nm": 13, "700 to 1350 nm": 4.4}, "mean_interband_ε2_from_800_to_2500_nm": 44}, "structure": {"cell": {"a": 3.072, "b": 11.373, "c": 3.242}, "sites": [["Ta", "4i", 0, 0.135, 0], ["Fe", "2c", 0.5, 0, 0.5], ["B", "4j", 0, 0.2921, 0.5]], "relaxed_in": "r²SCAN", "starting_structure": "a calculated one from the Open Quantum Materials Database"}, "ground_state": {"method": "r²SCAN", "program": "dft", "energy_above_hull_meV_per_atom": 43, "magnetic_order": "antiferromagnetic", "kind_of_order_is_decided_in_this_method": false}, "notes_on_the_results": {"notes": ["The free electrons' plasma energy is 2.44 eV (2.2 along a, 2.3 along b and 2.8 along c). The plasmon is given for light polarised along c, where the crystal conducts best. That polarisation's ε₁ first rises through zero at 0.47 eV, but with an ε₂ of 70 that is too damped to count as a plasmon. The lowest zero that is sharp, or has little loss, is the plasmon at 22.63 eV.", "For light polarised along c, the ε₂ of the transitions between bands is already over 1 at 0.3 eV, the lowest energy that is looked at, so no onset is given. A clear window, in which it stays under 1 just above the plasmon, is looked for only where the plasmon lies under 5 eV.", "The absorption of a small sphere of it in water has no strong, clear peak between 0.5 and 5 eV, but rises to 39 μm² per μm³ by 5 eV. The sphere's plasmon needs ε₁ near −3.5 and a small ε₂.", "From 4.98 eV to 5.85 eV, ε₁ is negative for one polarisation and positive for another, and that is the widest of several such stretches. But to count as hyperbolic it has to be larger in size than ε₂ in both, and no such range is 0.05 eV wide. Within that stretch it comes nearest at 5.33 eV, where ε is 0.20 + 10i along a, 1.7 + 12i along b and −1.8 + 12i along c.", "The remaining notes are on the crystal's structure and ground state.", "The crystal lies 43 meV per atom above another structure of this formula, in space group P4/mbm.", "The magnetic order is undecided, since the lowest states are too close to rank with confidence."]}, "run_times": {"this_property": ["r²SCAN single point with independent-particle optics (10 atoms, 864 k-points, 432-point k-mesh for the optics, 118 bands, k·p interpolation between the k-points, spin-polarised): 82 s on 16 vCPUs (Intel Xeon)."]}}